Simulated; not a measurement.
{"formula": "MgPa2S5", "space_group": "Pbam", "property": "magnetic ordering temperature, exchange couplings and magnons", "method": {"name": "r²SCAN fit to collinear orders' energies, with a classical Monte Carlo", "program": "The DFT code and UppASD 6.0.2", "known_error": "Our tests had too few crystals with such spins to give its error."}, "notes": ["The couplings are from the energies of collinear orders, with the relaxed crystal held. 18 runs were made, in cells of up to 32 atoms. The k-meshes have 32 to 60 points.", "The Curie–Weiss temperature is much rougher than an ordering temperature, and can have the wrong sign where couplings compete.", "With the same couplings, quantum spins S would have mean-field and Curie–Weiss temperatures (S + 1)/S times as large as these classical ones.", "The remaining notes are on the crystal's structure and ground state.", "Few compounds of Pa have been made, so a missing competing phase is likelier than usual.", "A partly filled 5f shell has several states in r²SCAN, and a calculation can end in one that is up to 0.1 eV per atom above the lowest, with another gap and another ranking of the magnetic orders.", "r²SCAN puts the filled 5f levels of protactinium too high and the empty ones too low, so the real gap may be much wider than r²SCAN's.", "The ground state's two gaps alone don't show whether spin–orbit coupling has inverted the bands.", "r²SCAN can choose the wrong magnetic order, or give one to a crystal that really has none."], "caution": "Some of these results are doubtful; see the notes after them.", "structure": {"cell": {"a": 7.549, "b": 11.49, "c": 3.777}, "sites": [["Mg", "2a", 0, 0, 0], ["Pa", "4h", 0.0119, 0.3199, 0.5], ["S", "2c", 0, 0.5, 0], ["S", "4g", 0.1882, 0.8092, 0], ["S", "4h", 0.1634, 0.1001, 0.5]], "relaxed_in": "r²SCAN", "starting_structure": "a calculated one from the Alexandria database"}, "values": {"neel_temperature_K": null}, "ground_state": {"method": "r²SCAN", "program": "dft", "energy_above_hull_meV_per_atom": 52, "magnetic_order": "antiferromagnetic"}, "notes_on_the_results": {"notes": ["Because of the f moments of Pa, none of the figures below is given as a value.", "They are fitted to E = −Σ J e·e over pairs of unit vectors, so a positive J favours parallel spins. There are 7 couplings, out to 7.0 Å, which take in those of longer bonds. Of the couplings, 4 are too small to tell from none, and taken as none. The model lacks a coupling between spins two steps apart along a row of neighbours, at 7.6 Å, which no order in a merely doubled cell can show. The fit misses the energies by 4.1 meV per spin, where those energies span 130 meV per spin. So large a misfit could hide weak couplings that matter, so the results are rough. The spins are Pa 0.9 μB, by the orders' net moments. Spin–orbit coupling is left out, and the functional describes the f moments of Pa badly, so what follows may be far from the truth.", "The chief couplings in meV, each with the first atom's number of such neighbours and how their spins lie: Pa–Pa +45.5 (2 at 3.78 Å, parallel), −28.9 (1 at 4.14 Å, opposed), +6.2 (2 at 5.61 Å, opposed).", "All of one atom's couplings add up to: Pa +107 meV. In such a sum each counts as positive where it favours this order. In the model, parallel spins lie 16 meV per spin above this order, with the structure held.", "In the model this order is stable against every small turn, so no spiral, canting or other order lies lower. But the coupling that the model lacks, two steps along a row, can turn such an order into a spiral, and usually lowers the ordering temperature. So a spiral isn't ruled out for the crystal.", "In a classical Monte Carlo (UppASD) it orders at 15 K, against 416 K in mean field. Its couplings of over a twentieth of the strongest join the spins only into chains. The Monte Carlo's figure then rests on what little holds the order together, and on the shape of the sample that was simulated, so it isn't given as a value. Whether and where the real crystal orders would also depend on quantum fluctuations and on the anisotropy, which is left out. The Curie–Weiss temperature is +288 K for these classical spins.", "Magnons, by UppASD's linear spin-wave theory without anisotropy: their band is 443 meV wide, and long waves travel at 47 km/s in the fastest direction. The long waves' speed in the slowest direction couldn't be settled. The highest magnons lie above this calculation's gap of about 0.25 eV, though the theory assumes that they lie far below the electrons' own excitations. So their bandwidth may be far too high.", "The remaining notes are on the crystal's structure and ground state.", "The ground state's moments on protactinium are the spins alone, without the orbital moments that spin–orbit coupling brings. The real moments on protactinium, and their order, may be quite different, or they may vanish."]}, "run_times": {"this_property": ["r²SCAN single point, 3 runs (16 atoms, 60 k-points, spin-polarised): 46 to 50 s each on 4 vCPUs (Intel Xeon), summing to 2.4 min.", "r²SCAN single point, 18 runs (spin-polarised): from 14 s (16 atoms, 60 k-points) to 49 s (32 atoms, 32 k-points) on 16 vCPUs (Intel Xeon), summing to 7.4 min.", "UppASD, classical Heisenberg Monte Carlo temperature scan with the model's ground state and spin waves (4 spins and 10 couplings per cell, supercells of some thousands of spins): 14 s on 16 vCPUs (Intel Xeon).", "Together these used 2.2 vCPU-hours."]}}